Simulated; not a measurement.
{"formula": "Ca3Pt2Zn2As4", "space_group": "P-3m1", "property": "relaxed structure and formation energy", "method": {"name": "r²SCAN", "program": "our DFT code", "known_error": "On compounds other than oxides and halides in our tests, it missed measured formation enthalpies by 0.06 eV per atom and volumes by 1.6% on average. Its competing phases and elements may have used any of our builds. Put on one zero, their energies agreed within 0.13 meV per atom in nine of ten, but about one magnetic run in fifty ended in another state."}, "notes": ["A learned potential took the relaxation's first steps, and DFT finished it. No distortion of lower symmetry was looked for, except any that an order of spins or orbitals brings, so the crystal may be unstable against one.", "The values with spin–orbit coupling rest on a further run, with no atom moved. All the others leave it out. In our tests on six compounds, our DFT code and VASP differed by 0.01 eV per atom on average in the coupling's effect on the formation energy.", "The hull is built from a list of measured and predicted phases of these elements, in the same method. Most of those were relaxed by a learned potential and then loosely by DFT, which in a few left the potential's cell as it was.", "In our tests the cohesive energies of 22 transition metals missed by 0.4 eV per atom on average, and a compound carries its elements' errors in proportion.", "The states at the Fermi level are averaged over about 0.1 eV.", "A label such as Ca1 counts that element's sites, in the structure's order.", "Our list of phases has no other structure of this formula, so none was compared."], "structure": {"cell": {"a": 4.187, "c": 15.412}, "sites": [["Ca", "1a", 0, 0, 0], ["Ca", "2c", 0, 0, 0.2734], ["Pt", "2d", "1/3", "2/3", 0.1351], ["Zn", "2d", "1/3", "2/3", 0.5594], ["As", "2d", "1/3", "2/3", 0.3919], ["As", "2d", "1/3", "2/3", 0.8602]], "relaxed_in": "r²SCAN", "before_relaxation": {"source": "a calculated one, made by putting other elements into a structure from the Materials Project or the Crystallography Open Database and relaxing it with the learned potential PET-OMat", "space_group": "P-3m1", "cell": {"a": 4.25, "c": 15.373}, "sites": [["Ca", "1a", 0, 0, 0], ["Ca", "2c", 0, 0, 0.2695], ["Pt", "2d", "1/3", "2/3", 0.1372], ["Zn", "2d", "1/3", "2/3", 0.56], ["As", "2d", "1/3", "2/3", 0.3901], ["As", "2d", "1/3", "2/3", 0.863]]}}, "values": {"formation_energy_eV_per_atom": -0.974, "energy_above_hull_meV_per_atom": 30, "cohesive_energy_eV_per_atom": 3.89, "band_gap_eV": 0.0, "states_at_fermi_level_per_eV_per_atom": 0.3, "unenhanced_sommerfeld_coefficient_mJ_per_K2_per_mol_of_atoms": 0.71, "density_g_per_cm3": 6.68, "volume_Å3_per_atom": 21.28, "magnetic_order": "none", "formation_energy_with_spin_orbit_eV_per_atom": -0.962, "band_gap_with_spin_orbit_eV": 0.0, "states_at_fermi_level_with_spin_orbit_per_eV_per_atom": 0.31, "dimensions_of_bonding": 3, "is_polar": false, "nearest_neighbours_Å": {"Pt–As": 2.42, "Zn–As": 2.53, "Ca–As": 3.03, "Ca–Pt": 3.19}, "neighbours": {"Ca1": "6 Pt at 3.19 Å and 6 As at 3.24 Å [CaAs₆ octahedron, angles 81 to 99°]", "Ca2": "6 As (3 at 3.03 and 3 at 3.18 Å) [CaAs₆ octahedron, angles 82 to 95°]", "Pt": "3 As at 2.42 Å and 6 Ca (3 at 3.19 and 3 at 3.22 Å) [PtAs₃ trigonal plane]", "Zn": "4 As (3 at 2.53 and 1 at 2.58 Å) and 3 Zn at 3.03 Å [ZnAs₄ tetrahedron]", "As1": "4 Zn (3 at 2.53 and 1 at 2.58 Å) and 3 Ca at 3.03 Å", "As2": "3 Pt at 2.42 Å and 6 Ca (3 at 3.18 and 3 at 3.24 Å)"}, "shortest_distances_of_other_pairs_Å": {"Ca–Zn": 3.53}, "lowest_mixture_of_other_formulas": [{"formula": "Ca2ZnAs2", "space_group": "Cmc2_1", "share_of_atoms": 0.53, "formation_energy_eV_per_atom": -1.163, "structure_is_by_analogy": true}, {"formula": "CaPtAs", "space_group": "I4_1md", "share_of_atoms": 0.182, "formation_energy_eV_per_atom": -1.153, "structure_is_from": "Alexandria"}, {"formula": "PtZn", "space_group": "P4/mmm", "share_of_atoms": 0.151, "formation_energy_eV_per_atom": -0.632, "structure_is_from": "the Materials Project"}, {"formula": "PtAs2", "space_group": "Pa-3", "share_of_atoms": 0.136, "formation_energy_eV_per_atom": -0.592, "structure_is_from": "the Materials Project"}], "energy_above_that_mixture_meV_per_atom": 30}, "notes_on_the_results": {"notes": ["Through its 6 As, Ca1 shares faces with 2 Ca, edges with 6 Ca and 6 Pt, and corners with 12 Ca (Ca–As–Ca 136°) and 6 Pt. Through its 6 As, Ca2 shares a face with 1 Ca, edges with 6 Ca, 3 Pt and 3 Zn, and corners with 6 Ca (Ca–As–Ca 136°), 3 Pt and 6 Zn. Through its 3 As, Pt shares edges with 6 Ca, and corners with 6 Ca and 6 Pt (Pt–As–Pt 120°). Through its 4 As, Zn shares edges with 3 Ca and 3 Zn, and corners with 6 Ca and 6 Zn (Zn–As–Zn 112°).", "The formation energy is relative to fcc Ca, fcc Pt, hcp Zn and black As (not its usual form).", "No lower state came from starting with parallel or opposed spins."]}, "run_times": {"relaxation_and_ground_state": ["The learned potential PET-MAD, first guess at the structure, which DFT may not use (11 atoms): 18 s on 4 vCPUs (AMD EPYC).", "Our DFT code, r²SCAN single point, 8 runs (11 atoms): from 12 s (288 k-points, light settings) to 47 s (225 k-points, spin-polarised, light settings) on 4 vCPUs, summing to 2.6 min.", "Our DFT code, r²SCAN single point, 4 runs: from 10 s (11 atoms, 576 k-points) to 25 s (22 atoms, 150 k-points, spin-polarised, light settings) on 16 vCPUs (AMD EPYC), summing to 68 s.", "Our DFT code, r²SCAN relaxation (11 atoms, 225 k-points, 5 steps): 11 s on 16 vCPUs (AMD EPYC).", "Our DFT code, r²SCAN single point with band energies (11 atoms, 225 k-points, bands at 146 k-points): 15 s on 16 vCPUs (AMD EPYC).", "Our DFT code, r²SCAN single point with density of states (11 atoms, 98 k-points, 784-point k-mesh for the density of states): 10 s on 16 vCPUs (AMD EPYC).", "Our DFT code, r²SCAN+SOC single point with density of states (11 atoms, 98 k-points, 784-point k-mesh for the density of states): 28 s on 16 vCPUs (AMD EPYC).", "Together these used 47 vCPU-minutes."]}}